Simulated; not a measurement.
{"material": "amorphous SiO₂/largely crystalline HfO₂ with an oxide layer of 75% Mg and 25% Pr", "family": "dipole layers between amorphous silica and largely crystalline hafnia", "design": {"dopant": "Mg", "codopant": "Pr", "share": 25}, "added_cations_1e14_per_cm2": {"Mg": 5.44, "Pr": 1.81}, "method": "Learned potentials made this structure. NEP89 quenched the two films, and PET-MAD relaxed them, and then, with every mass set to 25 u, melted the middle of the stack at 5000 K, held it at 3200 K for 4.5 ps, cooled it to 1400 K in 9 ps and then to 100 K, and relaxed it. r²SCAN in our DFT code at 500 eV (PAW, Γ point, dipole correction) then relaxed it for up to 12 steps, towards 0.12 eV/Å. Atoms tagged 0 stayed where the potentials put them, and those tagged 2 moved as one body. The undoped stacks' and crystalline oxides' values were calculated beforehand in our DFT code, with the same PAW files. A threshold shift is the vacuum step of a blank, which is the same stack with a layer of HfO₂, less this stack's. The learned potential is poor for open 4f shells, so it melted La in place of Pr, and only the DFT relaxation tells the two apart. There Pr is trivalent, with its 4f electrons held in the core, so their levels are left out of the gap.", "check_against_measurements": "This method missed its check: for six elements, differences between mean shifts were 0.32 V off, where 0.25 was allowed and predicting no change gives 0.44. That supports a large change's direction, and not its size. The other quantities are unchecked. No measured shift was compared for Pr.", "limits": "There is no silicon channel, gate metal or fixed charge, and the layer was put at the interface by hand. The potentials have no explicit long-range electrostatics. PET-MAD's energies favour large dipoles more than r²SCAN's do, so it probably exaggerates differences between layers. The slab's free faces can set its gap. The melt's height is fixed by an assumed volume for each oxide, which the added thickness mostly repeats.", "note": "This is one small glass. Its step scatters from glass to glass by 0.6 to 1.2 V, depending on the layer, so only the mean of many is a prediction. A state's shares are as our DFT code divides it among the atoms, and another division would give other shares.", "caution": "Some of these results are doubtful; see the notes after them.", "zero_of_the_shifts": "The blank only adds HfO₂ to HfO₂, which should shift nothing, yet its vacuum step lies 0.26 ± 0.05 V from that of the stack with no layer, for an unknown cause. So the zero of these shifts is unsure by about that much, and those from the blank were mostly more negative than the measured ones.", "threshold_shift_of_all_cells_V": {"mean": -0.412, "standard_error": 0.072, "cells": 128, "mean_from_the_stack_with_no_layer": -0.147}, "r2SCAN": {"vacuum_step_hafnia_less_silica_eV": -2.606, "slab_gap_eV": 3.066, "highest_filled_state_shares": {"O": 0.94, "Si": 0.04, "Hf": 0.0, "Mg": 0.03, "Pr": 0.0}, "lowest_empty_state_shares": {"O": 0.4, "Si": 0.0, "Hf": 0.6, "Mg": 0.0, "Pr": 0.0}, "threshold_shift_V": 1.105, "largest_force_left_eV_per_angstrom": 0.104, "dopants": {"Mg": {"effective_coordination_number": 3.9, "oxygen_bond_angstrom": 1.983, "share_of_its_oxygens_on_Si": 0.64, "share_of_its_oxygens_on_Hf": 0.55}, "Pr": {"effective_coordination_number": 5.95, "oxygen_bond_angstrom": 2.45, "share_of_its_oxygens_on_Si": 0.69, "share_of_its_oxygens_on_Hf": 0.31}}, "Si_O_Si_bridges": 39, "oxygens_on_one_Si": 18, "O_O_bonds": 0}, "structure_from_the_learned_potentials": {"cell_angstrom": [10.5, 10.5, 28.0], "elements": "O Si O O O O Si O O O Si O O O Si O O Si O Si O Si O O O Si O Si Si O Si Si O O O O Si O O O O O Si O O O O O Si Si Si Si O O O O O O O O Si O O Si Si Si O O Si O Si O O Hf O Hf Hf Hf Hf O Hf O Hf Hf O O Hf O Hf O Hf O Hf O O Hf O O O Hf O Hf O O O O O O O O O O Hf O O O O O O O O O O O Hf Hf Hf O Hf O O Hf O O O O Hf O Hf O Hf O O O Mg Mg O O O O O O O O O Pr Mg Mg Mg Mg Pr", "tags": "01010000100110100100010101110100001000111101111011010101101111101001001111221122122112121211222211111221222112212122211112221221111212111222212111111111111111111", "positions_angstrom": [[2.121, 7.28, 5.102], [6.314, 9.042, 9.818], [10.264, 1.556, 7.838], [7.664, 5.937, 15.452], [2.691, 8.242, 7.592], [8.355, 8.876, 6.657], [4.831, 10.38, 5.986], [0.05, 10.174, 5.877], [7.249, 4.198, 13.358], [6.27, 8.581, 8.225], [0.687, 0.964, 6.614], [4.052, 0.196, 12.344], [1.452, 2.614, 9.75], [10.127, 7.461, 5.474], [1.416, 7.851, 11.36], [0.096, 8.623, 7.889], [5.405, 4.219, 6.252], [7.112, 6.31, 11.298], [1.073, 3.748, 7.442], [0.381, 2.865, 8.597], [3.674, 9.359, 5.408], [9.082, 3.834, 10.616], [3.021, 3.514, 5.579], [7.145, 7.822, 10.634], [0.8, 4.905, 5.119], [8.715, 9.193, 15.832], [2.232, 6.949, 12.485], [6.456, 2.81, 13.738], [0.868, 6.426, 5.686], [7.751, 6.68, 12.861], [1.425, 3.586, 5.867], [3.498, 0.993, 8.209], [4.831, 1.484, 5.512], [4.603, 10.494, 7.579], [6.925, 0.031, 10.334], [6.742, 6.724, 6.495], [9.913, 8.779, 6.427], [4.023, 2.496, 7.811], [3.392, 0.686, 9.784], [1.358, 7.283, 9.801], [1.484, 1.916, 12.178], [9.622, 5.05, 13.943], [6.857, 8.356, 6.739], [5.64, 5.651, 11.401], [3.782, 8.828, 14.27], [9.622, 3.749, 9.1], [8.167, 5.192, 10.737], [1.055, 6.288, 7.305], [3.683, 10.38, 13.888], [8.06, 5.445, 13.979], [1.317, 7.613, 8.195], [1.392, 1.778, 13.758], [0.813, 2.128, 5.464], [10.426, 2.04, 14.37], [2.126, 0.716, 7.356], [5.816, 2.522, 10.066], [2.761, 4.164, 11.491], [6.137, 9.443, 5.743], [8.321, 2.422, 10.905], [2.254, 9.253, 11.184], [3.623, 10.034, 10.903], [10.482, 3.947, 11.492], [4.511, 0.716, 15.001], [5.452, 5.758, 6.866], [6.84, 1.656, 10.889], [3.242, 7.932, 6.074], [4.287, 6.706, 6.259], [4.791, 9.027, 10.392], [4.372, 2.923, 6.268], [5.309, 5.519, 8.472], [1.466, 3.255, 11.24], [2.13, 3.133, 14.428], [7.276, 2.095, 14.938], [7.489, 5.978, 17.463], [2.511, 3.319, 20.876], [4.262, 4.733, 21.362], [2.234, 8.561, 18.701], [9.601, 7.859, 18.873], [4.261, 9.98, 21.376], [6.016, 5.845, 21.082], [6.29, 8.651, 18.748], [9.51, 3.315, 20.88], [0.761, 4.73, 21.362], [9.5, 0.62, 18.621], [7.518, 9.605, 14.851], [2.511, 0.593, 21.08], [1.182, 5.937, 17.759], [4.26, 8.606, 22.848], [0.371, 4.115, 15.086], [7.757, 3.358, 22.835], [4.198, 0.457, 17.646], [4.202, 1.809, 19.215], [9.512, 2.064, 22.464], [2.511, 8.567, 20.892], [4.258, 3.361, 22.833], [0.762, 9.979, 21.376], [3.993, 6.372, 15.459], [9.818, 8.623, 14.794], [8.149, 2.093, 18.592], [4.286, 5.525, 17.231], [9.24, 0.109, 16.648], [7.763, 4.731, 21.366], [0.761, 6.165, 22.893], [6.044, 4.482, 17.195], [4.262, 0.922, 22.892], [6.008, 3.321, 20.878], [6.009, 8.568, 20.892], [2.775, 1.767, 17.074], [7.657, 4.502, 19.141], [0.762, 0.921, 22.894], [0.764, 3.359, 22.833], [5.772, 9.665, 17.046], [2.512, 7.312, 22.472], [2.576, 4.343, 17.183], [7.767, 6.165, 22.896], [9.511, 0.588, 21.085], [6.014, 0.593, 21.082], [1.097, 5.841, 15.688], [0.901, 4.439, 19.197], [6.469, 1.731, 12.507], [0.414, 2.026, 18.739], [9.513, 5.843, 21.078], [9.51, 8.564, 20.891], [4.261, 6.166, 22.892], [5.982, 3.044, 18.707], [7.76, 9.978, 21.378], [6.012, 2.069, 22.463], [9.765, 3.452, 16.608], [2.511, 2.948, 18.724], [9.551, 5.795, 17.923], [0.493, 9.747, 19.199], [2.512, 2.069, 22.462], [0.718, 7.95, 17.278], [2.51, 5.845, 21.077], [5.685, 7.089, 17.544], [7.955, 9.82, 19.238], [9.518, 3.686, 18.674], [7.762, 0.92, 22.898], [9.513, 7.311, 22.472], [0.762, 8.606, 22.848], [6.013, 7.314, 22.473], [4.294, 9.523, 19.235], [7.757, 8.605, 22.849], [0.812, 7.077, 19.508], [9.011, 1.824, 15.621], [6.369, 0.511, 15.637], [5.667, 1.796, 17.156], [4.302, 4.353, 19.136], [2.093, 0.363, 14.167], [7.676, 7.172, 19.199], [8.372, 8.178, 17.074], [4.976, 3.371, 14.156], [0.016, 8.176, 12.08], [3.029, 9.312, 16.983], [3.032, 6.779, 18.22], [1.535, 7.998, 14.775], [3.773, 2.525, 15.456], [5.138, 4.262, 9.822], [8.907, 8.385, 13.038], [4.617, 8.282, 15.994], [3.918, 5.397, 13.04]]}, "structure_after_r2SCAN": {"cell_angstrom": [10.5, 10.5, 28.0], "elements": "O Si O O O O Si O O O Si O O O Si O O Si O Si O Si O O O Si O Si Si O Si Si O O O O Si O O O O O Si O O O O O Si Si Si Si O O O O O O O O Si O O Si Si Si O O Si O Si O O Hf O Hf Hf Hf Hf O Hf O Hf Hf O O Hf O Hf O Hf O Hf O O Hf O O O Hf O Hf O O O O O O O O O O Hf O O O O O O O O O O O Hf Hf Hf O Hf O O Hf O O O O Hf O Hf O Hf O O O Mg Mg O O O O O O O O O Pr Mg Mg Mg Mg Pr", "tags": "01010000100110100100010101110100001000111101111011010101101111101001001111221122122112121211222211111221222112212122211112221221111212111222212111111111111111111", "positions_angstrom": [[2.121, 7.28, 5.102], [6.326, 8.941, 9.812], [10.264, 1.556, 7.838], [7.344, 5.677, 15.278], [2.691, 8.242, 7.592], [8.355, 8.876, 6.657], [4.831, 10.38, 5.986], [0.05, 10.174, 5.877], [6.582, 4.085, 13.279], [6.27, 8.581, 8.225], [0.687, 0.964, 6.614], [3.929, -0.021, 12.31], [1.506, 2.562, 9.679], [10.127, 7.461, 5.474], [1.419, 7.634, 11.274], [0.096, 8.623, 7.889], [5.405, 4.219, 6.252], [7.031, 6.132, 11.161], [1.073, 3.748, 7.442], [0.381, 2.865, 8.597], [3.674, 9.359, 5.408], [9.092, 3.645, 10.747], [3.021, 3.514, 5.579], [7.161, 7.673, 10.571], [0.8, 4.905, 5.119], [8.592, 8.732, 15.57], [2.209, 6.627, 12.3], [6.073, 2.546, 13.644], [0.868, 6.426, 5.686], [7.482, 6.491, 12.77], [1.425, 3.586, 5.867], [3.498, 0.993, 8.209], [4.831, 1.484, 5.512], [4.603, 10.494, 7.579], [6.971, -0.116, 10.349], [6.742, 6.724, 6.495], [9.913, 8.779, 6.427], [4.023, 2.496, 7.811], [3.394, 0.599, 9.773], [1.288, 7.116, 9.736], [1.304, 1.321, 11.879], [9.09, 4.552, 13.643], [6.857, 8.356, 6.739], [5.582, 5.45, 11.147], [3.678, 8.365, 13.99], [9.65, 3.672, 9.239], [8.19, 5.021, 10.815], [1.055, 6.288, 7.305], [3.456, 9.924, 13.744], [7.644, 5.185, 13.805], [1.317, 7.613, 8.195], [1.039, 1.085, 13.442], [0.813, 2.128, 5.464], [10.017, 1.346, 13.878], [2.126, 0.716, 7.356], [5.972, 2.357, 9.788], [2.729, 3.656, 11.705], [6.137, 9.443, 5.743], [8.296, 2.26, 11.032], [2.251, 9.027, 11.055], [3.588, 9.879, 10.828], [10.505, 3.586, 11.671], [4.193, 0.264, 14.927], [5.452, 5.758, 6.866], [6.82, 1.513, 10.803], [3.242, 7.932, 6.074], [4.287, 6.706, 6.259], [4.807, 8.912, 10.376], [4.372, 2.923, 6.268], [5.309, 5.519, 8.472], [1.454, 2.831, 11.263], [1.706, 2.408, 14.177], [7.003, 1.774, 14.713], [7.327, 5.38, 17.25], [2.405, 2.706, 20.507], [4.155, 4.121, 20.993], [2.13, 7.893, 18.336], [9.512, 7.242, 18.517], [4.155, 9.368, 21.007], [5.909, 5.233, 20.713], [6.208, 8.105, 18.348], [9.404, 2.703, 20.511], [0.655, 4.118, 20.993], [9.41, 0.039, 18.305], [7.515, 9.321, 14.513], [2.404, -0.019, 20.711], [1.044, 5.295, 17.268], [4.154, 7.994, 22.478], [0.007, 3.555, 14.512], [7.651, 2.745, 22.466], [4.054, -0.141, 17.277], [4.079, 1.227, 18.864], [9.406, 1.452, 22.095], [2.404, 7.955, 20.523], [4.151, 2.749, 22.464], [0.656, 9.366, 21.007], [3.875, 5.858, 15.149], [9.646, 8.021, 14.596], [8.068, 1.526, 18.227], [4.197, 4.892, 16.866], [9.198, -0.394, 16.346], [7.657, 4.118, 20.997], [0.654, 5.553, 22.524], [5.963, 3.849, 16.88], [4.155, 0.31, 22.524], [5.902, 2.708, 20.509], [5.902, 7.956, 20.524], [2.522, 1.083, 16.841], [7.57, 3.901, 18.829], [0.656, 0.308, 22.525], [0.658, 2.747, 22.464], [5.622, 9.026, 16.615], [2.405, 6.7, 22.102], [2.545, 3.664, 16.733], [7.66, 5.552, 22.527], [9.405, -0.025, 20.716], [5.907, -0.019, 20.713], [0.897, 5.159, 15.201], [0.812, 3.858, 18.783], [6.149, 1.624, 12.307], [0.291, 1.457, 18.432], [9.406, 5.231, 20.709], [9.403, 7.952, 20.522], [4.155, 5.554, 22.522], [5.886, 2.412, 18.375], [7.654, 9.366, 21.009], [5.905, 1.456, 22.094], [9.636, 2.9, 16.187], [2.396, 2.357, 18.383], [9.414, 5.216, 17.545], [0.385, 9.116, 18.825], [2.406, 1.457, 22.093], [0.619, 7.292, 16.886], [2.404, 5.233, 20.708], [5.521, 6.459, 17.346], [7.817, 9.303, 18.915], [9.422, 3.092, 18.274], [7.655, 0.307, 22.528], [9.406, 6.699, 22.102], [0.655, 7.994, 22.478], [5.907, 6.702, 22.104], [4.191, 8.929, 18.864], [7.65, 7.993, 22.48], [0.706, 6.44, 19.113], [8.749, 1.257, 15.288], [6.156, 0.04, 15.276], [5.681, 1.063, 16.961], [4.184, 3.768, 18.782], [1.797, -0.295, 13.913], [7.582, 6.61, 18.893], [8.178, 7.762, 16.823], [4.589, 2.961, 14.158], [0.054, 7.951, 12.084], [2.88, 8.678, 16.634], [2.869, 6.107, 17.812], [1.374, 7.494, 14.458], [3.262, 2.098, 15.268], [5.2, 4.046, 9.567], [8.776, 8.129, 12.829], [4.455, 7.696, 15.679], [3.977, 5.103, 12.853]]}, "notes_on_the_results": {"known_limit": "Where our DFT code holds a lanthanide's 4f shell in the core, it uses pslibrary's PAW files with an added f projector. That projector was set by agreement with VASP, so a repeat in VASP isn't wholly independent. "}, "run_times": ["melt and quench of 2 cells with the learned potential PET-MAD, 64 runs (161 atoms): 2,188 to 4,863 s each on 4 vCPUs (AMD EPYC, Intel Xeon).", "r²SCAN relaxation in our DFT code, 128 runs (161 atoms): 121 to 919 s each on 16 vCPUs (AMD EPYC, Intel Xeon).", "HSE06 single point in our DFT code, 4 runs (161 atoms): 596 to 662 s each on 16 vCPUs (AMD EPYC)."]}